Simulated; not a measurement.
{"formula": "C11H8O3", "space_group": "C2/c", "property": "Bader charges", "method": {"name": "r²SCAN+rVV10, with Bader's analysis of the density", "program": "our DFT code", "known_error": "In our tests on over 100 crystals, our DFT code's and VASP's mean charges of an element differed by 0.01 e in the median, and by about 0.3 e at most, in perchlorates, where our DFT code's match a calculation with all the electrons."}, "notes": ["Sites are numbered by element in the order of the structure's list, and are given only where an element's atoms differ by 0.05 e or more.", "A Bader charge is not an oxidation state: in a salt it's usually smaller, and in an alloy it also counts how the atoms share the space.", "Our own script averages the atoms' charges, and gives any maximum of the density on a bond between two like atoms of a non-metal or metalloid to those atoms.", "The remaining notes are on the crystal's structure and ground state.", "In a crystal of molecules, the gap in r²SCAN+rVV10 was typically 35 to 45% narrower than by G₀W₀ in our tests."], "values": {"mean_charges_e": {"C": 0.25, "H": 0.08, "O": -1.15}, "charges_of_unlike_sites_e": {"C1": 2.32, "C2": -0.07, "C3": 0.4, "C4": -0.02, "C5": -0.05, "C6": -0.03, "O1": -1.26, "O2": -1.1}, "mean_basin_volumes_Å3": {"C": 10.3, "H": 6.2, "O": 15.3}}, "structure": {"cell": {"a": 7.846, "b": 14.315, "c": 7.523, "beta": 91.87}, "sites": [["C", "4e", 0, 0.175, 0.25], ["C", "8f", 0.0001, 0.3478, 0.5055], ["C", "8f", 0.0685, 0.3266, 0.3265], ["C", "8f", 0.1494, 0.3906, 0.9763], ["C", "8f", 0.224, 0.3842, 0.2933], ["C", "8f", 0.259, 0.4137, 0.13], ["H", "8f", 0.0841, 0.3298, 0.6174], ["H", "8f", 0.1279, 0.0447, 0.8903], ["H", "8f", 0.1924, 0.41, 0.8461], ["H", "8f", 0.1931, 0.101, 0.592], ["O", "4e", 0, 0.0907, 0.25], ["O", "8f", 0.1219, 0.2269, 0.329]], "relaxed_in": "r²SCAN+rVV10", "starting_structure": "a measured one from the Crystallography Open Database"}, "ground_state": {"method": "r²SCAN+rVV10", "program": "our DFT code", "energy_above_hull_meV_per_atom": 318, "magnetic_order": "none"}, "notes_on_the_results": {"notes": ["The remaining notes are on the crystal's structure and ground state.", "Its volume ends 6% smaller than in the measured structure from which it began. The calculation leaves out thermal and zero-point expansion."]}, "run_times": {"this_property": ["Our DFT code, r²SCAN+rVV10 single point with Bader charges (44 atoms, 90 k-points): 21 s on 16 vCPUs (AMD EPYC)."]}}